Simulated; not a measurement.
{"property": "adsorption energy", "adsorbate": "SiH3Cl", "adsorbate_name": "chlorosilane", "adsorbate_formula": "H3ClSi", "surface": "bare RuAl(110)", "series": ["Adsorption of the chlorosilanes on bare RuAl(110), changing the number of Cl", "Adsorption of SiH3Cl on bare silicides and aluminides, changing the compound"], "definition": "The energy of the slab with one adsorbate, less those of the relaxed clean slab and the free adsorbate, so that a negative one means binding. It has no zero-point, thermal or spin–orbit term.", "method": "Plane-wave PAW DFT, with a dipole correction and Gaussian smearing of 0.2 eV, extrapolated to none. r²SCAN+rVV10 relaxed the slabs at a cutoff of 570 eV with a shifted 2×2 mesh, and their energies are single points with a Γ-centred 3×3 mesh. rev-vdW-DF2, vdW-DF2 and RPBE each relaxed the lowest structure and its references again, with no search of its own (so a looser form may be lower in it) and with the slab scaled to its own lattice, at 510 eV (570 for vdW-DF2). The free adsorbate is in a box, at Γ with 0.01 eV of smearing. The DFT code's cutoffs are the middle of a smooth edge, and its single points have its search for lower electronic states. The slab's runs have no spin, though r²SCAN+rVV10 would lower the clean one's free energy at this smearing by 0.04 eV by making it magnetic, which is probably an artefact.", "slab": "The slab was cut from the bulk crystal, with 4 atomic layers. The lowest 2 are held at the bulk's places. Its cell has 32 Ru and 32 Al, and one adsorbate on one side, which is 1.00 per nm².", "search": "The learned potential PET-MAD with D3 and another learned potential proposed poses from 208 starts and 48 further moves. DFT took a few steps in 21 trials, and went on to relax 12. The search was for the whole molecule, and didn't look for its reactions, whose products may lie much lower. Whichever whole structure was lowest was relaxed further, with a tolerance of 0.005 eV/Å, and 1 that then reacted was dropped, with any similar ones. Starts were put in contact, so a barrier may lie between the gas and a structure here.", "known_errors": "Against 21 measured energies of atoms, CH₃, CO and NO on late transition metals, most at a higher coverage than ours, r²SCAN+rVV10 failed our check. It missed them by 0.55 eV on average (23% of their mean), always binding too strongly, and changes between like cases by 0.14 eV (38%). The other methods' errors in the energies were 20% in rev-vdW-DF2, 8% in vdW-DF2 and 8% in RPBE. For CO and NO alone r²SCAN+rVV10's error was 51%, and it put CO on another site on 4 of 5 metals where it is measured on top. None of those adsorbates had Cl or Si. Against the RPA on its own structures, on Cu, Ru, Mo and TiN, r²SCAN+rVV10 bound molecules more strongly by 0.42 eV on average (44%, in 38 cases), and atoms and radicals by 0.45 eV (12%, in 17). rev-vdW-DF2 did so by 21% and 13%. In 70 random cases, two searches that were at least as thorough as this one differed by over 0.05 eV in five (by up to 1.2 eV, or about 50%), and in a sixth only one of them found a minimum with the molecule whole. So a lower structure is missed in a few per cent or more. In 25 cases, 1.3 to 2 times the area moved the energy by 0.02 eV on average (1%), and 0.19 at most. On ten metallic faces two more held layers moved CO's and O's energies by 0.06 eV on average (2%), and by 0.13 at most.", "outcome": "Each start reacted when DFT relaxed it, or ended in or near a structure that reacted when it was relaxed further, so there is no value for the whole adsorbate. The rest is for the lowest product of those starts or of the same at other sites, which needn't be the lowest that there is.", "energy_of_that_product_eV": {"r²SCAN+rVV10": -4.24, "rev-vdW-DF2": -3.75, "vdW-DF2": -2.07, "RPBE": -2.79}, "agreement": "The 4 functionals agree on the sign. They span 2.17 eV, or 51% of r²SCAN+rVV10's value.", "in_r²SCAN+rVV10": {"geometry": {"about": "A bond here is a distance within 0.4 Å of the sum of two covalent radii, or 0.3 Å with H.", "binding": "It is split into SiH (bonded to the surface's Ru), 2 × H (bonded to the surface's Ru) and Cl (bonded to the surface's Al and Ru). Within the adsorbate 2 Si–H and 1 Si–Cl bonds opened.", "bonds_to_the_surface": {"adsorbate Si (which had bonds to 1 Cl and 3 H) to surface Ru": {"ang": [2.27, 2.27], "bond_index_ICOBI": [0.76, 0.76]}, "adsorbate H (which had bonds to 1 Si) to surface Ru": {"ang": [1.76, 1.76, 1.87, 1.87], "bond_index_ICOBI": [0.3, 0.3, 0.23, 0.23]}, "adsorbate Cl (which had bonds to 1 Si) to surface Ru": {"ang": [2.48, 2.49], "bond_index_ICOBI": [0.26, 0.25]}, "adsorbate Cl (which had bonds to 1 Si) to surface Al": {"ang": [2.43], "bond_index_ICOBI": [0.42]}}, "height_of_its_lowest_Si_over_the_outermost_Al_and_Ru_ang": 1.77, "its_most_changed_bonds_free_and_adsorbed_ang": {"Si–H": [[1.477, 1.495]]}, "largest_move_in_the_slab_but_for_H_ang": {"Ru": 0.12}, "shortest_distance_to_its_periodic_images_ang": 6.03}, "rVV10's_term_within_the_whole_eV": -0.4, "bader_charges_e": {"net_on_the_adsorbate's_atoms": -0.87, "at_its_closest_bonds_before_and_after": {"adsorbate Si (which had bonds to 1 Cl and 3 H)": [2.85, 1.18], "adsorbate H (which had bonds to 1 Si)": [-0.68, -0.36], "surface Ru": [-1.84, -1.92], "adsorbate Cl (which had bonds to 1 Si)": [-0.79, -0.66]}}, "dipole_of_the_free_adsorbate_debye": 1.23, "work_function_clean_and_covered_eV": [4.82, 4.78], "d_band_centre_of_the_clean_site_from_the_fermi_level_eV": {"Ru": -0.92}, "other_relaxed_structures": [{"binding": "It is split into SiH2 (bonded to the surface's Ru), H (bonded to the surface's Ru) and Cl (bonded to the surface's Ru). Within the adsorbate 1 Si–H and 1 Si–Cl bonds opened.", "energy_from_the_same_zero_eV": -3.14}], "structure": {"about": "In Å, from the slab's nearest atom, with z along the outward normal.", "cell_ang": [[11.907, 0.0, 0.0], [-5.954, 8.42, 0.0], [0.0, 0.0, 23.0]], "adsorbate": ["Si -1.52 -0.01 1.68", "H 1.42 -0.39 0.96", "H -4.46 -0.40 0.96", "H -1.54 -0.04 3.17", "Cl -1.52 -3.55 1.82"], "nearest_atoms_of_the_slab": ["Ru 0.00 0.00 0.00", "Ru -3.05 0.00 0.00", "Ru -5.98 -0.05 -0.07", "Ru 2.94 -0.05 -0.07", "Al -4.47 -2.17 -0.11", "Al 1.43 -2.17 -0.11", "Al -1.52 -2.07 -0.11", "Ru -0.05 -4.29 -0.04", "Ru -2.99 -4.29 -0.05", "Al 1.48 2.10 -0.13", "Al -4.52 2.09 -0.13", "Al -1.52 2.12 -0.11", "Al 1.48 -0.04 -2.22", "Al -4.52 -0.04 -2.22", "Al -1.52 -6.42 -0.16", "Al -7.48 -2.14 -0.09", "Al -1.52 -0.03 -2.19", "Ru -3.00 -2.14 -2.18", "Ru -0.04 -2.14 -2.18"]}}, "as_the_other_functionals_relaxed_it": {"rev-vdW-DF2": {"lattice_longer_by_percent": 0.5, "bond_from_its_Si_to_Ru_ang": 2.28}, "vdW-DF2": {"lattice_longer_by_percent": 2.7, "bond_from_its_Si_to_Ru_ang": 2.32}, "RPBE": {"lattice_longer_by_percent": 1.5, "bond_from_its_Si_to_Ru_ang": 2.29}}, "orbital_levels_from_the_vacuum_eV": {"about": "An empty level within 1.2 eV of the vacuum is left out.", "r²SCAN+rVV10": {"free_adsorbate": {"highest_filled": -8.0}}}, "runs_below": "They are those on the slab with its adsorbate, and any that ran out of memory. The references' had like inputs, and are left out with their warnings. The first steps were stopped after six on purpose, which the DFT code can call a failure.", "run_times": ["relaxations with a learned potential, and not DFT (69 atoms): 33 s on one shared H100.", "search for poses with the learned potential PET-MAD-S 1.6.0 and D3 (69 atoms): 571 s on 16 vCPUs (AMD EPYC).", "r²SCAN+rVV10 first steps from several poses in the DFT code, 6 runs (69 atoms): 175 to 806 s each on 8 vCPUs (AMD EPYC, Intel Xeon).", "r²SCAN+rVV10 relaxation, 12 runs (69 atoms): 58 to 936 s each on 8 vCPUs (AMD EPYC, Intel Xeon).", "r²SCAN+rVV10 forces at displaced structures, for vibrations, in the DFT code (69 atoms): 3,937 s on 8 vCPUs (Intel Xeon).", "r²SCAN+rVV10 single point, 4 runs (69 atoms): 329 to 557 s each on 8 vCPUs (AMD EPYC, Intel Xeon).", "rev-vdW-DF2 relaxation (69 atoms): 114 s on 8 vCPUs (Intel Xeon).", "rev-vdW-DF2 single point (69 atoms): 47 s on 8 vCPUs (AMD EPYC).", "vdW-DF2 relaxation (69 atoms): 155 s on 8 vCPUs (Intel Xeon).", "vdW-DF2 single point (69 atoms): 94 s on 8 vCPUs (AMD EPYC).", "RPBE relaxation (69 atoms): 119 s on 8 vCPUs (Intel Xeon).", "RPBE single point (69 atoms): 81 s on 8 vCPUs (Intel Xeon)."]}